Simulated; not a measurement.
{"formula": "In5Br4Cl", "space_group": "R-3m", "property": "spin–orbit splittings at the band edges", "method": {"name": "r²SCAN with spin–orbit coupling", "program": "dft", "known_error": "In our tests on 11 semiconductors with no atom heavier than tellurium, r²SCAN's split-off energies were typically 5% under the measured ones (in Carrier and Wei, arXiv:cond-mat/0403409), while its gaps are usually too narrow, and its spin splittings have had only one test against measurement (Sakano et al., arXiv:1205.3005)."}, "notes": ["The bands, and so the gap, were made self-consistent with spin–orbit coupling, with no atom moved.", "The crystal has an inversion, which with time reversal keeps every level twofold, so no band's spins are split.", "Coordinates of k are in the reciprocal axes of the conventional cell.", "The remaining notes are on the crystal's structure and ground state.", "The gap of a halide in r²SCAN+rVV10 is typically 25 to 35% too narrow, by our tests."], "structure": {"cell": {"a": 4.644, "c": 55.133}, "sites": [["In", "3a", 0, 0, 0], ["In", "6c", 0, 0, 0.1969], ["In", "6c", 0, 0, 0.4016], ["Br", "6c", 0, 0, 0.1024], ["Br", "6c", 0, 0, 0.2992], ["Cl", "3b", 0, 0, 0.5]], "relaxed_in": "r²SCAN+rVV10", "starting_structure": "a calculated one from the Alexandria database"}, "values": {"r²SCAN_gap_without_the_coupling_eV": 1.23, "r²SCAN_gap_with_the_coupling_eV": 1.2, "valence_top_at": "zone-boundary point k = (0.5, 0, 0.5)", "conduction_bottom_at": "zone-boundary point k = (0, 0, 1.5)", "valence_spin_splitting_meV": 0, "valence_spin_splitting_coefficient_α_eV_Å": 0, "conduction_spin_splitting_meV": 0, "conduction_spin_splitting_coefficient_α_eV_Å": 0}, "ground_state": {"method": "r²SCAN+rVV10", "program": "dft", "energy_above_hull_meV_per_atom": 80, "magnetic_order": "none"}, "notes_on_the_results": {"notes": ["Without the coupling, neither edge is a threefold level that lies clear of the other bands, so no split-off energy is given."]}, "run_times": {"this_property": ["r²SCAN single point, 2 runs (10 atoms): 11 s (25 k-points) and 16 s (128 k-points) on 4 vCPUs (Intel Xeon).", "r²SCAN single point with band energies, 2 runs (10 atoms, 25 k-points): 25 s (bands at 35 k-points) and 30 s (bands at 55 k-points) on 4 vCPUs (Intel Xeon).", "r²SCAN+SOC single point with band energies (10 atoms, 25 k-points, with a search for the band edges over many further k-points): 11 s on 16 vCPUs (Intel Xeon).", "Together these used 8.4 vCPU-minutes."]}}